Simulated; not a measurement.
{"formula": "Y2Cu2Al3", "space_group": "C2/m", "property": "plasma frequency and Fermi velocity", "method": {"name": "r²SCAN", "program": "The DFT code and BoltzTraP2 26.3.1", "known_error": "In our tests on 28 metals, its plasma frequencies missed the measured ones by 13% in the median and were mostly too high, most of all in the magnets Fe and FeSn, at 1.7 and 2.6 times the measured."}, "notes": ["BoltzTraP2 interpolated the bands from 1214 irreducible k-points. The sums over the Fermi surface are at 300 K, without spin–orbit coupling. The plasma frequency is Drude's, unscreened. All electrons are taken to have one mean free path λ, which isn't calculated. Correlations that make electrons heavier are left out."], "values": {"plasma_frequency_eV": 3.64, "rms_fermi_velocity_1e5_m_per_s": 4.82, "resistivity_times_mean_free_path_1e-16_ohm_m2": 19.4, "lowest_plasma_frequency_eV": 2.88, "highest_plasma_frequency_eV": 3.98, "resistivity_times_mean_free_path_along_best_axis_1e-16_ohm_m2": 16.3, "resistivity_times_mean_free_path_along_worst_axis_1e-16_ohm_m2": 28.1}, "structure": {"cell": {"a": 10.364, "b": 4.105, "c": 6.873, "beta": 117.02}, "sites": [["Y", "4i", 0.3574, 0, 0.219], ["Cu", "4i", 0.3593, 0, 0.7797], ["Al", "2a", 0, 0, 0], ["Al", "4i", 0.1286, 0, 0.437]], "relaxed_in": "r²SCAN", "starting_structure": "a calculated one from the Alexandria database"}, "ground_state": {"method": "r²SCAN", "program": "dft", "energy_above_hull_meV_per_atom": 39, "magnetic_order": "none"}, "notes_on_the_results": {"notes": ["The plasma frequency is 3.98 eV at 4° from a, 3.96 along b and 2.88 at 4° from the normal to the ab plane, with a root mean square of 3.64. On their own k-mesh, these sums have 0.41 states per eV and atom at the Fermi level.", "The resistivity times λ is 16.3 × 10⁻¹⁶ Ω m² along b, 17.4 at 3° from a and 28.1 at 3° from the normal to the ab plane, with a harmonic mean of 19.4."]}, "run_times": {"this_property": ["r²SCAN single point with band energies, 5 runs (7 atoms, 360 k-points): from 8 s (bands at 164 k-points) to 17 s (bands at 1,214 k-points) on 16 vCPUs (AMD EPYC), summing to 57 s.", "BoltzTraP2, band interpolation and Boltzmann transport, 3 runs (7 atoms, 6 bands): from 6 s (164 irreducible k-points) to 13 s (1,214 irreducible k-points) on 4 vCPUs (AMD EPYC), summing to 26 s.", "Together these used 17 vCPU-minutes."]}}